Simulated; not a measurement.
{"formula": "CsMn4As3", "space_group": "P4/mmm", "property": "refractive index and optical absorption", "method": {"name": "r²SCAN by independent particles, moved to HSE06's gap, without excitons, local fields, phonons or spin–orbit coupling", "program": "dft", "known_error": "We have no test on magnets, and in our tests on 54 other crystals with direct gaps over 1.2 eV, it missed the refractive index measured below the gap by 3% on average."}, "notes": ["In a magnet one shift for all transitions is crude, and those within an ion's own shell, which colour many such crystals, are missing.", "The onsets share the error of HSE06's gap. We have no test on such magnets, and in our tests on 44 magnetic insulators of 3d metals HSE06 missed the measured gap by 0.7 eV on average.", "The remaining notes are on the crystal's structure and ground state.", "r²SCAN can choose the wrong magnetic order, or give one to a crystal that really has none."], "caution": "Some of these results are doubtful; see the notes after them.", "structure": {"cell": {"a": 4.233, "c": 10.618}, "sites": [["Cs", "1a", 0, 0, 0], ["Mn", "4i", 0, 0.5, 0.3534], ["As", "1b", 0, 0, 0.5], ["As", "2h", 0.5, 0.5, 0.2247]], "relaxed_in": "r²SCAN", "starting_structure": "a calculated one from the Open Quantum Materials Database"}, "values": {"refractive_index_at_long_wavelengths": 3.03, "electronic_permittivity": 9.17, "refractive_index_at_589_nm": 3.53, "refractive_index_at_589_nm_by_polarisation": {"across c": 3.54, "along c": 3.57}, "birefringence_at_long_wavelengths": 0.302, "birefringence_at_589_nm": 0.032, "abbe_number": null, "onset_of_direct_absorption_at_1_per_μm_eV": 1.22, "onset_above_band_gap_eV": 0.01, "onset_of_direct_absorption_at_10_per_μm_eV": 2.0, "direct_absorption_at_589_nm_per_μm": 15, "efficiency_of_an_ideal_solar_cell_0.5_μm_thick_by_direct_absorption_percent": 32.3}, "ground_state": {"method": "r²SCAN", "program": "dft", "energy_above_hull_meV_per_atom": 0, "magnetic_order": "antiferromagnetic"}, "notes_on_the_results": {"notes": ["Every transition is moved up by 0.54 eV, which makes the least direct gap 1.21 eV, as in HSE06. That is also its band gap.", "The transition across r²SCAN's least direct gap, at Γ, is weak: its Kane energy 2|p|²/m is 0.78 eV, as a mean over polarisations (1.2 across c and 0.00 along c). That is summed over the 2 transitions within about 0.03 eV of the lowest. The first transition at that point whose mean Kane energy is 1 eV or more lies 1.27 eV higher.", "Some polarisation reaches 1 per μm at 1.21 eV, and at 1.95 eV all of them do, a spread of 0.74 eV. By axis, it is first reached at 1.21 eV across c and 1.95 eV along c.", "Up to 8 eV, the mean ε₂, smoothed by 0.1 eV, has peaks of 10 at 2.7 eV, 9.2 at 3.5 eV, 8.1 at 5.0 eV and 7.1 at 7.1 eV.", "Light of 589 nm lies above the direct gap, so the index there is the real part of a complex one, which we haven't tested and which can change fast with the wavelength. The mean index rises by 0.3617 from 656 to 486 nm, for an Abbe number of 6.9, which doesn't count, since the crystal absorbs at or near those wavelengths.", "Sunlight (AM1.5G) offers 39.3 mA/cm² above the band gap of 1.21 eV, of which a film 500 nm thick on a mirror, with no reflection at its front, absorbs 38.1. With only the radiative loss of a perfect absorber with that gap, a film's efficiency would be 32.3%.", "The remaining notes are on the crystal's structure and ground state.", "Without a U, the gap in r²SCAN of a compound with moments on an open d shell can be several times too narrow."]}, "run_times": {"this_property": ["HSE06 single point with band energies (8 atoms, 36 k-points, bands at 4 k-points, spin-polarised): 27 s on 16 vCPUs (Intel Xeon).", "r²SCAN single point with independent-particle optics (8 atoms, 196 k-points, 98-point k-mesh for the optics, 113 bands, k·p interpolation between the k-points, spin-polarised): 2.4 min on 4 vCPUs (Intel Xeon).", "r²SCAN single point with independent-particle optics (8 atoms, 196 k-points, 1 k-point for the optics, 33 empty bands, spin-polarised): 71 s on 4 vCPUs (Intel Xeon).", "Together these used 22 vCPU-minutes."]}}